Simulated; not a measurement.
{"formula": "In2TeS5", "space_group": "P1", "property": "point defect", "of": {"defect": "Te vacancy"}, "method": {"name": "r²SCAN+rVV10 supercell at one k-point, searched from several starting structures in PBEsol, corrected for its size, and set against HSE06's band edges", "program": "VASP 6.6.1, with our DFT code for the band edges and the permittivity, and pydefect 0.10.1 for the correction"}, "notes": ["Charges from +2 to −4 were calculated, in a supercell of 48 atoms whose images lie 11.5 Å apart. There, at one mean-value k-point, away from Γ, VASP relaxed 29 defect structures with PBEsol, and then, with r²SCAN+rVV10, the best at each charge that the defect held. A relaxation stops, often at its first step in the second functional, once it is predicted to gain under 4 meV more in the first or 8 meV in the second, and that gain is counted. One that runs out of steps may have up to 50 meV left. The size correction (after Kumagai and Oba) uses a static permittivity of 7 to 30 by axis.", "Only the nearest neighbours are listed, so longer bonds may be left out.", "The remaining notes are on the crystal's structure and ground state.", "The gap in r²SCAN+rVV10 is typically 20 to 30% too narrow, by our tests."], "caution": "Some of these results are doubtful; see the notes after them.", "values": {"stable_charges": null, "transition_levels": null, "formation_energy_with_fermi_level_at_valence_band_top_eV": null, "formation_energy_with_fermi_level_in_mid_gap_eV": null}, "structure": {"cell": {"a": 6.708, "b": 6.809, "c": 6.78, "alpha": 112.81, "beta": 98.18, "gamma": 120.93}, "sites": [["In", "1a", 0, 0, 0], ["In", "1a", 0.2799, 0.6276, 0.8817], ["Te", "1a", 0.0025, 0.5732, 0.2922], ["S", "1a", 0.2342, 0.4301, 0.4095], ["S", "1a", 0.239, 0.9212, 0.7754], ["S", "1a", 0.3258, 0.9517, 0.2963], ["S", "1a", 0.6328, 0.6148, 0.9713], ["S", "1a", 0.8805, 0.2384, 0.8499]], "relaxed_in": "r²SCAN+rVV10", "starting_structure": "a calculated one from the Alexandria database"}, "ground_state": {"method": "r²SCAN+rVV10", "program": "our DFT code", "energy_above_hull_meV_per_atom": 114, "magnetic_order": "none"}, "notes_on_the_results": {"notes": ["The band edges are HSE06's, by our DFT code, 2.6 eV apart. Aligned by the mean electrostatic potential, HSE06's valence-band top lies 0.37 eV below r²SCAN+rVV10's, and its conduction-band bottom 0.22 eV above r²SCAN+rVV10's, whose gap is 2.00 eV with the supercell's settings. These values leave out spin–orbit coupling, which narrows the ground state's gap by 0.06 eV. Unless it is said below, a deep level stays put while those edges move, so its depth changes by that edge's shift.", "The defect's levels aren't settled, since at a charge of −1, −2 and −4 the whole cell rearranged. Started from the same rearrangement, the perfect supercell gains nothing that matters in PBEsol, so the rearrangement is the defect's own, and reaches too far for this cell.", "The study goes on without counting those runs of the defect, so none of the numbers below is settled. That leaves no calculated state at a charge of −1, −2 and −4, though one there may be stable. It may lie far lower, so any formation energy below may be far too high, and any charge beyond those that were calculated is a guess. As the Fermi level rises through the gap, the defect's charge goes from +2 to 0. (+2/0) lies 0.86 eV above the valence-band top and 1.74 eV below the conduction-band bottom. It takes more than one electron at once (negative U), and there the charge +1 lies 0.11 eV higher.", "At a charge of 0, one S atom nearby moves 2.4 Å, into the empty site, and then has 2 S at 2.11 Å. At a charge of +2, one S atom nearby moves 3.6 Å, into the empty site, and then has 2 S at 2.07 to 2.12 Å, and 4 atoms have between them formed 3 S–S bonds of 2.06 to 2.12 Å.", "Formation energy, not settled: 0.75 eV with the Fermi level in mid-gap (−0.97 eV at the valence-band top and 0.75 eV at the conduction-band bottom), under the conditions of growth that favour the defect most, with a chemical potential, counted from the element at 0 K, of 0.00 eV for Te, in equilibrium with elemental Te. Where the energy is below zero, the defect would form until it had moved the Fermi level. These energies put the crystal 114 meV per atom above its competing phases of other formulas, so it is taken as level with them, which narrows the chemical potentials' range or fixes them.", "At a charge of +2 the defect can capture an electron from the conduction-band bottom, which frees 1.62 eV. Its luminescence isn't settled, since with the atoms held the charge of +1 didn't stay on the defect, so these numbers are only for information. The atoms then rearrange, by 17.0 amu^½ Å in mass-weighted distance, and give 1.22 eV to phonons, so the emission peaks at 0.40 eV. Of that relaxation, 0.06 eV is the correction for the cell's size, mostly for the ions' polarisation beyond it. The motion and its forces are only those within the cell. An atom moves by 1.5 Å or more, so that distance is too long if a like site lies nearer. By the forces that set off that motion, the phonons' mean energy is 12 meV, and so the Huang–Rhys factor is 99. That makes the band 0.29 eV wide at half its height in the cold, and 0.60 eV at 300 K. The two states' parabolas cross 0.03 eV up, which is the classical barrier to capture without light. Any error in HSE06's gap passes into these energies. This capture is at the level (+2/+1), 0.97 eV above the valence-band top and 1.62 eV below the conduction-band bottom. That isn't among the levels above, since the state at a charge of +1 misses being stable by 0.11 eV where it comes nearest. In that state, with one unpaired electron and 73% of the atoms' spin on two S, one S atom nearby moves 2.3 Å, into the empty site, and then has 2 S at 2.00 to 2.08 Å.", "At a charge of +2, +1, 0, −1, −2 and −4 at least one starting structure didn't settle, or rearranged the whole cell, and is left out. At a charge of −2 or above, the vacancy's holes can bond the anions around it in many ways. So further starting structures brought those anions together, or moved one towards the empty site. The most promising new structures, if any, were also relaxed in r²SCAN+rVV10, and count where it finds them clearly lower. A still lower one isn't ruled out.", "These further numbers aren't settled. States at a charge of −1, −2 and −4 aren't counted, since the whole cell rearranged. If they are counted, then by r²SCAN+rVV10's own states, at +2, +1, 0, −1, −2 and −4, (0/−2) lies 0.83 eV below the conduction-band bottom, (−2/−4) lies 0.70 eV below the conduction-band bottom and the uncounted state at a charge of −1 misses being stable by 0.24 eV."], "on_the_method": {"known_error": "This sort of defect wasn't checked systematically, but donors' levels deeper than 0.1 eV were 0.4 eV from measured ones on average, and anion vacancies' 0.6 eV; formation energies were 0.5 eV off for Schottky and Frenkel pairs, nearly all in halides, and a like calculation of neutral oxygen vacancies was 0.8 eV off."}}, "run_times": {"this_property": ["Our DFT code, r²SCAN single point (8 atoms, 48 k-points): 9 s on 4 vCPUs (AMD EPYC).", "Our DFT code, r²SCAN single point (8 atoms, 210 k-points): 10 s on 16 vCPUs (AMD EPYC).", "Our DFT code, r²SCAN single point with band energies (8 atoms, 48 k-points, bands at 162 k-points): 10 s on 16 vCPUs (AMD EPYC).", "Our DFT code, r²SCAN single point with band energies (8 atoms, 48 k-points, bands at 45 k-points): 15 s on 4 vCPUs (AMD EPYC).", "Our DFT code, HSE06 single point with band energies (8 atoms, 48 k-points, bands at 6 k-points): 2.2 min on 16 vCPUs (AMD EPYC).", "Our DFT code, r²SCAN single point with band energies (8 atoms, 5×5×5 k-mesh, bands at 4 k-points): 12 s on 4 vCPUs (AMD EPYC 9R45).", "Our DFT code, r²SCAN DFPT Γ-point phonons, permittivity and Born charges with their ground state (8 atoms, 80 k-points, further k-points of its own for the field's response): 3.2 min on 4 vCPUs (Intel Xeon 6975P-C).", "pydefect, finite-size charge corrections, 32 runs: 2 to 3 s each on 4 vCPUs, summing to 71 s.", "Its runs, timed or not, include those on the perfect crystal, and any on an element, but not those behind its hull of competing phases."]}}